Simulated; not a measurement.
{"formula": "Mg2Pt2Zn3", "space_group": "C2/m", "property": "plasma frequency and Fermi velocity", "method": {"name": "r²SCAN", "program": "The DFT code and BoltzTraP2 26.3.1", "known_error": "In our tests on 28 metals, its plasma frequencies missed the measured ones by 13% in the median and were mostly too high, most of all in the magnets Fe and FeSn, at 1.7 and 2.6 times the measured."}, "notes": ["BoltzTraP2 interpolated the bands from 3851 irreducible k-points. The sums over the Fermi surface are at 300 K, without spin–orbit coupling. The plasma frequency is Drude's, unscreened. All electrons are taken to have one mean free path λ, which isn't calculated. Correlations that make electrons heavier are left out."], "structure": {"cell": {"a": 9.206, "b": 4.102, "c": 6.525, "beta": 110.68}, "sites": [["Mg", "4i", 0.3509, 0, 0.216], ["Pt", "4i", 0.3557, 0, 0.7956], ["Zn", "2a", 0, 0, 0], ["Zn", "4i", 0.1239, 0, 0.4422]], "relaxed_in": "r²SCAN", "starting_structure": "a calculated one from the Alexandria database"}, "values": {"plasma_frequency_eV": 6.65, "rms_fermi_velocity_1e5_m_per_s": 8.97, "resistivity_times_mean_free_path_1e-16_ohm_m2": 10.5, "lowest_plasma_frequency_eV": 5.63, "highest_plasma_frequency_eV": 7.15, "resistivity_times_mean_free_path_along_best_axis_1e-16_ohm_m2": 9.38, "resistivity_times_mean_free_path_along_worst_axis_1e-16_ohm_m2": 13.5}, "ground_state": {"method": "r²SCAN", "program": "dft", "energy_above_hull_meV_per_atom": 37, "magnetic_order": "none"}, "notes_on_the_results": {"notes": ["The plasma frequency is 7.15 eV along b, 7.05 at 16° from the normal to the ab plane and 5.63 at 16° from a, with a root mean square of 6.65. On their own k-mesh, these sums have 0.35 states per eV and atom at the Fermi level.", "The resistivity times λ is 9.38 × 10⁻¹⁶ Ω m² along b, 9.58 at 18° from the normal to the ab plane and 13.5 at 18° from a, with a harmonic mean of 10.5."]}, "run_times": {"this_property": ["r²SCAN single point with band energies, 8 runs (7 atoms, 400 k-points): from 11 s (bands at 320 k-points) to 20 s (bands at 1,926 k-points) on 16 vCPUs (AMD EPYC), summing to 1.9 min.", "BoltzTraP2, band interpolation and Boltzmann transport, 3 runs (7 atoms, 5 bands): from 11 s (205 irreducible k-points) to 17 s (1,357 irreducible k-points) on 4 vCPUs (AMD EPYC), summing to 41 s.", "BoltzTraP2, band interpolation and Boltzmann transport (7 atoms, 5 bands, 3,851 irreducible k-points): 58 s on 32 vCPUs (AMD EPYC).", "Together these used 65 vCPU-minutes."]}}